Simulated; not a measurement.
{"formula": "NaN3", "space_group": "R-3m", "property": "band gap", "method": {"name": "HSE06, without phonons or spin–orbit coupling, but for the values that name the coupling", "program": "dft"}, "notes": ["Coordinates of k are in the reciprocal axes of the conventional cell.", "The remaining notes are on the crystal's structure and ground state.", "r²SCAN makes azides too stable beside N₂. So an azide can seem stable though the real one would release energy by giving off N₂."], "structure": {"cell": {"a": 3.61, "c": 15.253}, "sites": [["Na", "3a", 0, 0, 0], ["N", "3b", 0, 0, 0.5], ["N", "6c", 0, 0, 0.4231]], "relaxed_in": "r²SCAN", "starting_structure": "a calculated one from the Materials Project"}, "values": {"band_gap_eV": 5.35, "gap_type": "indirect", "valence_top_at": "zone-boundary point k = (0, 0, 1.5)", "conduction_bottom_at": "zone-boundary point k = (0.5, 0, 0.5)", "least_direct_gap_eV": 5.81, "least_direct_gap_at": "zone-boundary point k = (0.5, 0, 0.5)", "band_gap_with_spin_orbit_eV": 5.34}, "ground_state": {"method": "r²SCAN", "program": "dft", "energy_above_hull_meV_per_atom": 0, "band_gap_eV": 4.48, "magnetic_order": "none"}, "notes_on_the_results": {"notes": ["The gap with spin–orbit coupling is HSE06's, less the 0.01 eV that the coupling takes from the gap in r²SCAN on this structure.", "The remaining notes are on the crystal's structure and ground state.", "The crystal's relaxation began in space group R3m with 4 atoms in the primitive cell, and ended within 0.03 Å of the higher symmetry of space group R-3m."], "on_the_method": {"known_error": "In our tests on crystals other than halides to which it gave 4 to 6 eV, HSE06 missed 14 measured band gaps by 0.4 eV on average, nearly always too narrow, and 28 edges of absorption by as much, either way."}}, "run_times": {"this_property": ["HSE06 single point with band energies (4 atoms, 108 k-points, bands at 2 k-points): 7 s on 16 vCPUs (AMD EPYC).", "r²SCAN+SOC single point with band energies (4 atoms, 196 k-points, with a search for the band edges over many further k-points): 9 s on 4 vCPUs (AMD EPYC).", "Together these used 2.5 vCPU-minutes.", "Of these, the runs added for a study of the band edges with spin–orbit coupling (methods run: r²SCAN+SOC) used 36 vCPU-seconds.", "A calculation may also rest on runs that weren't added for it."]}}